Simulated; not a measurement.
{"formula": "Sb2OS2", "space_group": "C2/m", "property": "dielectric response", "method": {"name": "r²SCAN perturbation theory for the field, and r²SCAN+rVV10 finite displacements for the vibrations, at 0 K", "program": "dft", "known_error": "In our tests against measurements, in r²SCAN, electronic permittivities of main-group and closed-shell compounds were typically 4% too high (65 crystals)."}, "notes": ["In our tests on crystals that have gaps under 1.5 eV and no Pb or Bi, the electronic permittivity was up to 40% off.", "The indices and the reflectance, at normal incidence, hold well below the gap and above the vibrations, and the polarisability is by Clausius and Mossotti's relation. A single permittivity is a mean over directions, and the single index and the reflectance follow from the mean electronic permittivity. The principal indices are listed lowest first, and the birefringence is their spread.", "Tensors have x along a and y in the plane of a and b, and a Born tensor is that of the atom at its site's listed position, with a row for each direction of the field. An element's sites are numbered in the structure's order.", "The listed frequencies are harmonic, at Γ and transverse, with each degenerate set given once, and a negative one is imaginary. Stability away from Γ wasn't calculated.", "The values leave out spin–orbit coupling.", "The remaining notes are on the crystal's structure and ground state.", "The gap in r²SCAN+rVV10 is typically 20 to 30% too narrow, by our tests."], "structure": {"cell": {"a": 10.997, "b": 4.037, "c": 10.12, "beta": 102.22}, "sites": [["Sb", "4i", 0.1164, 0, 0.3825], ["Sb", "4i", 0.1961, 0, 0.8669], ["O", "4i", 0.258, 0, 0.0702], ["S", "4i", 0.3424, 0, 0.4144], ["S", "4i", 0.4018, 0, 0.7997]], "relaxed_in": "r²SCAN+rVV10", "starting_structure": "a calculated one from the Materials Project"}, "values": {"static_permittivity": null, "electronic_permittivity": 8.33, "ionic_permittivity": null, "refractive_index": 2.89, "principal_refractive_indices": [2.63, 2.768, 3.226], "birefringence": 0.596, "reflectance_below_the_gap": 0.236, "electronic_polarisability_Å3_per_formula_unit": 18.6, "static_permittivity_tensor": null, "electronic_permittivity_tensor": [[7.11, 0, -0.32], [0, 10.4, 0], [-0.32, 0, 7.47]], "born_charges_e": [{"site": "Sb1", "mean": 4.04, "tensor": [[2.47, 0, 0.01], [0, 6.62, 0], [0.53, 0, 3.04]]}, {"site": "Sb2", "mean": 4.26, "tensor": [[2.53, 0, -0.58], [0, 5.0, 0], [-0.72, 0, 5.24]]}, {"site": "O", "mean": -3.21, "tensor": [[-0.73, 0, 0.22], [0, -4.73, 0], [-0.44, 0, -4.18]]}, {"site": "S1", "mean": -2.48, "tensor": [[-2.1, 0, -0.02], [0, -3.25, 0], [-0.5, 0, -2.08]]}, {"site": "S2", "mean": -2.61, "tensor": [[-2.17, 0, 0.38], [0, -3.64, 0], [1.13, 0, -2.01]]}], "infrared_active_frequencies_cm-1": [7, 57, 91, 98, 188, 205, 210, 282, 300, 309, 332, 566], "permittivity_that_each_adds": null, "other_optical_frequencies_cm-1": [-10, 60, 97, 106, 124, 179, 191, 208, 212, 217, 252, 313, 329, 585, 629], "highest_polar_longitudinal_frequency_cm-1": 625}, "measured": ["Measured: refractive index 2.74 (kermesite, at 589 nm, middle principal value)."], "ground_state": {"method": "r²SCAN+rVV10", "program": "dft", "energy_above_hull_meV_per_atom": 0, "magnetic_order": "none"}, "notes_on_the_results": {"notes": ["Light that passes straight through the layers has indices of 2.754 and 3.226, which differ by 0.472.", "The static permittivity is too unsure to count as a result. A polar vibration, at 7 cm⁻¹, is too near zero to tell whether the crystal would distort, since for such a vibration a real frequency under 20 cm⁻¹ can't be told from an imaginary one. As calculated, the static permittivity would be 4304 along b, and from 8.75 to 18.1 in the plane of a and c, with a mean of 1444.", "The lowest optical vibration's kinetic energy is 99% Sb, and the highest one's 100% O.", "By site, the lowest vibration's kinetic energy is 98% Sb1.", "The structure's symmetry forbids piezoelectricity."]}, "run_times": {"this_property": ["r²SCAN+rVV10 finite-difference Γ-point phonons with their ground state (10 atoms, 80 k-points): 74 s on 16 vCPUs (Intel Xeon).", "r²SCAN DFPT permittivity and Born charges with their ground state (10 atoms, 80 k-points, further k-points of its own for the field's response): 27 s on 16 vCPUs (AMD EPYC).", "Together these used 27 vCPU-minutes."]}}